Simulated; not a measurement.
{"formula": "CaLa4Co2", "space_group": "P-1", "property": "magnetic ground state among collinear orders", "method": {"name": "r²SCAN", "program": "dft", "known_error": "On metals of V to Ni other than oxides and halides in our tests, it told rightly whether a magnet has a net moment or is an antiferromagnet in 82 of 96, made strong magnets' net moments 14% too large on average, and gave moments to 13 of 22 that have no magnetic order. Its competing phases and elements may have used any of our builds. Put on one zero, their energies agreed within 0.13 meV per atom in nine of ten, but about one magnetic run in fifty ended in another state."}, "notes": ["The moments are spins alone, and a site's is that within a sphere whose radius is about 0.4 of its atom's shortest bond.", "A label such as La2 counts that element's sites, in the structure's order.", "r²SCAN puts the magnetic metals Cr, Fe and Co too low in energy beside many of their compounds, so one that has been made can seem unstable, most of all where that element is among its competing phases.", "Plain r²SCAN's moments in the antiferromagnetic metals that we tested were about right where the measured ones are large, but 1 to 2 μB too high where those are about 2 μB or less. Plain r²SCAN also gives moments, small or large, to many metals that have no magnetic order."], "caution": "Some of these results are doubtful; see the notes after them.", "structure": {"cell": {"a": 3.957, "b": 6.163, "c": 9.727, "alpha": 99.73, "beta": 98.96, "gamma": 92.15}, "sites": [["Ca", "1a", 0, 0, 0], ["La", "2i", 0.262, 0.8826, 0.6289], ["La", "2i", 0.2718, 0.5585, 0.2713], ["Co", "2i", 0.2426, 0.3525, 0.5385]], "relaxed_in": "r²SCAN", "starting_structure": "a calculated one from the Alexandria database"}, "values": {"magnetic_order": "antiferromagnetic", "kind_of_order_is_decided_in_this_method": true, "net_moment_μB_per_formula_unit": 0.0, "site_moments_μB": {"La2": [0.05, -0.05], "Co": [0.5, -0.5]}, "list_of_orders_from_another_structure_or_filling": [{"order": "the ground state's order (spins opposed in half of the Co–Co pairs at 2.91 Å, half at 4.64 Å, all at 6.22 Å and all at 8.81 Å)", "energy_meV_per_magnetic_atom": -14.5}, {"order": "spins opposed in none of the Co–Co pairs at 2.91 Å, all at 4.64 Å, all at 6.22 Å and all at 8.81 Å (0.4 μB on Co)", "energy_meV_per_magnetic_atom": -10.3}, {"order": "spins opposed in half of the Co–Co pairs at 2.91 Å, half at 4.64 Å, none at 6.22 Å and none at 8.81 Å (0.2 μB on Co)", "energy_meV_per_magnetic_atom": -4.7}, {"order": "parallel spins (0.3 μB on Co)", "energy_meV_per_magnetic_atom": 0}]}, "ground_state": {"method": "r²SCAN", "program": "dft", "energy_above_hull_meV_per_atom": 108}, "notes_on_the_results": {"notes": ["By their coarse meshes of k-points, the list's energies can be several meV off.", "The runs in the list of orders had another structure, spin state or filling of the orbitals than the ground state, so their energies don't measure the coupling of its spins.", "The crystal's relaxation began in space group C2/m with 7 atoms in the primitive cell, and didn't keep that symmetry.", "Spins are opposed in all of the Co–Co pairs at 2.80 Å and in none at 2.94 Å. The spins form alternating (1 −1 1) layers, 3.1 Å apart.", "This is the lowest state found from 13 collinear starts. The list's distances and energies, per Co, are from rougher runs with fewer k-points, on the structure to which parallel spins first relaxed. With the full k-points, this state lies 17.2 meV per Co below parallel spins. The list leaves out further states, from +0.4 up.", "Parallel spins gain 48 meV per Co by a distortion that changes the crystal's symmetry, to which an opposed order led, and the comparison allows for that."]}}